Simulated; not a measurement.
{"material": "amorphous Ti₈₈Ta₁₂ oxide", "nominal_atomic_percent": {"O": 67.32, "Ta": 3.92, "Ti": 28.76}, "how_its_cells_were_made": "The learned potential PET-MAD-S 1.6 cooled 6 melts of about 101 atoms (starting temperature 2800 to 3400 K) at 62 to 74 K/ps, with its pressure corrected to DFT's, to 45% of their starting temperature, and then to 300 K in a few ps. VASP, in r²SCAN+rVV10 without spin, then relaxed each glass's atoms and volume at 0 K. Springs kept the hot anions from pairing. So fast a quench leaves more disorder than a real glass has, and the composition may really crystallise or unmix.", "cell": "Number 5 of 6. One cell's values scatter about the glass's.", "atoms_in_the_cell": {"O": 68, "Ta": 4, "Ti": 29}, "structure": {"method": "A learned potential's quench, last relaxed in r²SCAN+rVV10 by our DFT code.", "cubic_cell_side_angstrom": 10.424, "positions_angstrom": {"O": [[6.63, 0.49, 2.08], [9.25, 2.97, 1.03], [3.2, 6.22, 7.53], [4.89, 6.8, 10.06], [2.91, 8.79, 8.42], [4.89, 4.36, 9.05], [5.23, 8.01, 7.18], [5.7, 5.03, 3.56], [8.61, 3.75, 5.3], [6.36, 8.27, 4.49], [9.5, 3.39, 7.78], [9.42, 9.09, 7.94], [9.85, 1.42, 9.24], [3.3, 3.54, 0.83], [10.03, 1.61, 3.38], [1.41, 10.24, 4.46], [1.05, 4.89, 1.41], [3.1, 8.54, 5.03], [7.33, 4.1, 9.17], [1.43, 2.07, 1.66], [4.66, 2.41, 2.58], [0.17, 6.93, 8.65], [7.88, 7.79, 6.31], [9.31, 4.83, 2.87], [3.35, 4.53, 3.98], [6.93, 0.0, 7.3], [9.81, 7.17, 0.87], [5.26, 0.2, 4.23], [9.49, 9.55, 4.83], [1.64, 3.28, 7.89], [7.38, 6.27, 1.15], [7.89, 8.68, 2.62], [9.1, 5.66, 6.93], [3.77, 6.07, 1.96], [4.41, 6.46, 5.32], [3.53, 3.95, 6.43], [3.0, 0.34, 2.54], [7.85, 6.14, 4.21], [7.4, 1.57, 9.52], [1.45, 0.27, 7.8], [8.01, 9.66, 10.19], [0.1, 9.56, 2.18], [0.56, 2.16, 5.75], [5.53, 2.7, 5.05], [9.86, 4.75, 9.72], [1.24, 8.11, 6.6], [0.87, 4.97, 6.1], [9.96, 7.14, 4.68], [5.22, 1.74, 0.15], [0.32, 9.32, 10.06], [2.9, 0.84, 10.02], [7.38, 3.12, 2.82], [7.47, 6.81, 8.92], [1.7, 7.04, 3.69], [4.11, 0.05, 6.42], [5.89, 4.42, 1.12], [6.33, 5.19, 6.4], [4.68, 1.8, 7.89], [2.21, 7.51, 0.47], [1.85, 5.2, 9.3], [9.27, 0.97, 6.89], [2.9, 1.88, 4.8], [7.49, 1.12, 4.86], [5.17, 9.98, 9.2], [5.51, 9.01, 1.03], [6.81, 2.58, 7.22], [4.29, 8.23, 2.83], [0.79, 3.99, 3.95]], "Ta": [[6.37, 5.68, 10.05], [9.81, 5.18, 4.79], [5.82, 1.06, 6.25], [7.37, 5.03, 2.63]], "Ti": [[8.94, 3.03, 9.72], [4.27, 4.23, 2.15], [5.84, 2.66, 9.08], [8.83, 7.3, 7.87], [0.48, 1.82, 7.61], [0.95, 8.94, 8.45], [3.32, 0.14, 4.57], [6.28, 1.84, 3.35], [3.43, 6.79, 3.74], [4.86, 4.45, 5.22], [0.22, 3.48, 2.15], [3.42, 7.83, 6.83], [3.63, 0.16, 8.5], [6.16, 7.1, 5.99], [9.33, 0.98, 5.0], [8.47, 0.23, 8.42], [3.21, 4.57, 8.23], [6.02, 9.24, 2.86], [6.29, 0.07, 0.15], [9.42, 8.88, 0.9], [3.94, 7.65, 0.96], [1.02, 0.55, 2.73], [3.35, 1.71, 1.15], [8.32, 8.11, 4.36], [0.85, 6.21, 0.2], [7.84, 4.05, 6.91], [0.29, 4.91, 8.07], [1.94, 3.39, 5.34], [1.02, 8.41, 4.86]]}}, "density": {"method": "The volume that VASP's r²SCAN+rVV10 gave after the learned potential's quench.", "known_error": "It was 4% from the measured density (root mean square) in 45 oxide glasses and dense films.", "g_per_cm3": 4.69}, "thermal_conductivity": {"method": "Calculated by the harmonic theory of Allen and Feldman, in r²SCAN+rVV10 without spin, by our plane-wave PAW DFT code. That relaxed the cell's atoms again at its volume, to 0.003 eV/Å, and found its force constants by perturbation theory, at 500 eV and Γ. They were interpolated to 4×4×4 wavevectors, with the long-ranged forces of the Born charges. A mode's diffusivity sums its couplings to the others by the heat flux, and we gave that sum's delta function a Gaussian's standard deviation of 1.2 meV, which is four spacings of the lower half of the modes. The modes have Bose–Einstein statistics, and the structure is frozen at every temperature. Anharmonicity, the long free paths of sound waves, any electrons' heat and a film's interfaces are left out.", "known_error": "It usually reads low, and it failed its check on films. For about 55 bulk oxide glasses at room temperature, it gave a median 0.8 of the measured value, and 0.65 to 1.1 for eight in ten. About a quarter of those were measured as diffusivities, which we multiplied by our own heat capacities. For 19 oxide and nitride films the median was 0.8 too, but that range was 0.5 to 1.6, and it predicted the changes between one laboratory's films no better than assuming none. In–Zn and In–Ga–Zn oxides read 0.45 to 0.75, and no oxide of Hf or Zr could be checked. Other temperatures are nearly unchecked, and the cold values can be much lower still, as Si₃N₄'s was at 100 K.", "at_300_k_w_per_m_k": 1.12, "along_x_y_and_z_at_300_k_w_per_m_k": [1.18, 1.11, 1.07], "by_temperature_w_per_m_k": {"100 K": 0.472, "150 K": 0.715, "200 K": 0.896, "250 K": 1.03, "300 K": 1.12, "400 K": 1.24, "500 K": 1.31, "600 K": 1.35}}, "dielectric_response": {"method": "Perturbation theory in r²SCAN+rVV10 by our DFT code, on a shifted 2×2×2 mesh, with the ions' part from the harmonic modes at Γ. One soft mode can dominate that part in a cell.", "known_error": "These weren't themselves checked against measurements. In 356 oxide cells both constants were a median 2% above those of a method in VASP, whose static constant erred by about 25% against measured oxides. That one was 1.6 to 1.8 times too high for five of nine films with much La or Zr, and only 0.4 to 0.6 of the four highest measured constants, those of Nb₂O₅, SrTa₂O₆, LaLuO₃ and a bismuth borate.", "electronic_dielectric_constant": 5.65, "static_dielectric_constant": 31.5, "mean_born_charges_e": {"O": -2.65, "Ta": 6.24, "Ti": 5.34}}, "run_times": ["r²SCAN+rVV10 relaxation, perturbation theory with a field and Allen–Feldman sums in our DFT code (101 atoms): 496 s on 16 vCPUs (AMD EPYC)."]}